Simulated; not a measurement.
{"formula": "Cu2CdGeTeS3", "space_group": "Cm", "property": "doping limits", "method": {"name": "r²SCAN supercells of the charged native defects, at one k-point, corrected for their size, and set against HSE06's band edges", "program": "VASP 6.6.1, with our DFT code for the band edges and the permittivity, and pydefect 0.10.1 for the correction", "known_error": "Where two crystals' limits differed by 0.75 eV or more, the one with the lower value had reached the higher measured carrier density in 26 of 26 p-type pairs, mostly against three oxides, and 36 of 47 n-type ones, and in wide gaps the limits can be too hopeful by 0.7 eV or more."}, "notes": ["A limit is the Fermi level at which the first of these native defects costs nothing, and says nothing of whether a dopant dissolves or is shallow.", "The remaining notes are on the crystal's structure and ground state.", "r²SCAN puts Cu's and Ag's filled d levels too high, so such a compound's gap is typically 0.6 to 1.1 eV too narrow, and can close."], "values": {"host_band_gap_eV": 1.2, "p_type_limit_above_valence_band_eV": 0.13, "n_type_limit_below_conduction_band_eV": 0.45, "growth_for_these_limits": "the best for each doping"}, "structure": {"cell": {"a": 8.033, "b": 7.992, "c": 6.672, "beta": 125.58}, "sites": [["Cu", "4b", 0, 0.2234, 0], ["Cd", "2a", 0.4881, 0, 0.4547], ["Ge", "2a", 0.9656, 0, 0.4669], ["Te", "2a", 0.3575, 0, 0.7596], ["S", "2a", 0.8784, 0, 0.7346], ["S", "4b", 0.3474, 0.2754, 0.2073]], "relaxed_in": "r²SCAN", "starting_structure": "a calculated one from the Open Quantum Materials Database"}, "ground_state": {"method": "r²SCAN", "program": "our DFT code", "energy_above_hull_meV_per_atom": 41, "magnetic_order": "none"}, "notes_on_the_results": {"notes": ["The limits are from vacancies of Cu, Cd, Ge, Te and S; interstitial Cu, Cd, Ge, Te and S; the antisites S on Cu, S on Cd, S on Ge, Te on Cu, Te on Cd, Te on Ge, Cu on S, Cu on Te, Cd on S, Cd on Te, Cd on Cu, Ge on Cu, Ge on Cd, Cu on Cd, Cu on Ge, Cd on Ge, Ge on S and Ge on Te. Net charges are in brackets, with any spin. With its electrons paired, each is taken at its usual charges, or, if it has none, at growing charges of both signs, up to one that is too great for it, and beyond 4 only as far as its ions' full charges lead. Unpaired electrons are tried where one of those states has a level for them. A listed state needn't be the defect's stable one anywhere in the gap, and at a high charge may include carriers that the host traps beside it. The supercell has 48 atoms, and its images lie 10.4 Å apart. There, at one mean-value k-point, away from Γ, VASP relaxed 132 defect structures with PBEsol, and then, with r²SCAN, each defect's best at each charge that it held. A relaxation stops, often at its first step in the second functional, once it is predicted to gain under 4 meV more in the first or 8 meV in the second, and that gain is counted. One that runs out of steps may have up to 50 meV left. The size correction (after Kumagai and Oba) uses a static permittivity of 11.2 to 11.7 by axis, from our DFT code's perturbation theory with r²SCAN. That functional gives this crystal a direct gap of only 0.50 eV, so the permittivity is a rough one, from a coarse k-mesh that avoids the points of high symmetry.", "Aligned by the mean electrostatic potential, HSE06's valence-band top lies 0.57 eV below r²SCAN's, and its conduction-band bottom 0.12 eV above r²SCAN's, whose gap is 0.51 eV with the supercell's settings. These values leave out spin–orbit coupling, which hardly changes the ground state's gap. The chemical potentials are bounded by the crystal's competing phases, calculated in our DFT code with r²SCAN at 0 K. Any lower form of its own formula is ignored. These energies put the crystal 41 meV per atom above its competing phases of other formulas, so it is taken as level with them, which narrows the chemical potentials' range or fixes them.", "p-type limit: 0.13 eV, counted from the valence-band top into the gap. With the Fermi level there, Cd on Cu (+) costs nothing. By HSE06's edges that is too near the edge to tell whether p-type doping is hindered. This is with chemical potentials, counted from the elements at 0 K, of −0.43 eV for Cu, −1.14 eV for Cd, −0.13 eV for Ge, 0.00 eV for Te and −0.51 eV for S, in equilibrium with elemental Te, solid CdTe from the Materials Project, solid GeTe from Alexandria, solid Cu₅Ge₂S₇ (structure by analogy) and solid Cu₂CdGeS₄ from the Materials Project. The limit depends on how stable solid GeTe and solid Cu₅Ge₂S₇ really are, for which only a predicted structure was used.", "In that growth, with the Fermi level at the valence-band top, the formation energies, in the order in which the donors would pin it, are −0.13 eV for Cd on Cu (+), 0.19 eV for Ge on Cd (2+), 0.72 eV for Ge on Cu (3+), 0.48 eV for Ge on Cu (+), 1.21 eV for Te on Cd (2+), 1.63 eV for Te on Cu (2+, spin 1/2), 1.80 eV for interstitial Ge (2+), 0.90 eV for interstitial Cu (+), 1.89 eV for interstitial Cd (2+), 2.85 eV for Te on Cu (3+), 1.01 eV for Te on Cd (+, spin 1/2), 2.83 eV for Cd on S (2+), 2.99 eV for Cd on Te (2+), 1.77 eV for Te on Cu (+), 1.82 eV for Cu on S (+), 2.05 eV for Cu on Te (+), 2.18 eV for Te on Ge (+, spin 1/2), 2.50 eV for S on Ge (+, spin 1/2), 2.59 eV for interstitial Ge (+, spin 1/2), 2.72 eV for Cd on S (+, spin 1/2), 2.73 eV for interstitial Cd (+, spin 1/2) and 2.81 eV for Cd on Te (+, spin 1/2). Where a defect costs more at a greater charge, by these energies it never takes that charge with the Fermi level in the gap. Cd on Cu (+) has 3 S at 2.53 to 2.56 Å and 1 Te at 2.77 Å, where Cu had 3 S at 2.29 to 2.32 Å and 1 Te at 2.58 Å.", "n-type limit: 0.45 eV, counted from the conduction-band bottom into the gap. With the Fermi level there, the Cu vacancy (−) costs nothing. This is with chemical potentials, counted from the elements at 0 K, of −0.30 eV for Cu, −1.00 eV for Cd, 0.00 eV for Ge, −0.13 eV for Te and −0.64 eV for S, in equilibrium with elemental Ge, solid CdTe from the Materials Project, solid GeTe from Alexandria, solid Cu₅Ge₂S₇ (structure by analogy) and solid Cu₂CdGeS₄ from the Materials Project. The limit depends on how stable solid GeTe and solid Cu₅Ge₂S₇ really are, for which only a predicted structure was used.", "In that growth, with the Fermi level at the conduction-band bottom, the formation energies, in the order in which the acceptors would pin it, are −0.45 eV for the Cu vacancy (−), −0.37 eV for Cu on Cd (−), −0.30 eV for the Cd vacancy (2−), 0.59 eV for Cd on Ge (2−), 0.68 eV for Cu on Ge (2−, spin 1/2), 1.14 eV for Cu on Ge (3−), 0.90 eV for Ge on Te (2−), 1.87 eV for the Te vacancy (3−, spin 1/2), 2.05 eV for Cu on Te (3−), 2.78 eV for the Ge vacancy (4−), 1.41 eV for the S vacancy (2−), 2.12 eV for the Ge vacancy (3−, spin 1/2), 2.24 eV for Cu on S (3−), 1.54 eV for the Te vacancy (2−), 1.55 eV for Ge on S (2−), 3.58 eV for Cd on Te (4−), 1.90 eV for Cu on S (2−, spin 1/2), 2.23 eV for Cd on Te (2−), 2.41 eV for Cd on S (2−), 2.43 eV for Cu on Te (2−, spin 1/2), 2.47 eV for interstitial S (2−), 2.48 eV for the Ge vacancy (2−, spin 1), 1.40 eV for Cd on Ge (−, spin 1/2), 1.43 eV for Ge on S (−, spin 1/2), 5.09 eV for interstitial Te (3−, spin 1/2), 1.86 eV for Cu on S (−), 2.00 eV for the S vacancy (−, spin 1/2), 2.13 eV for Cu on Te (−), 4.43 eV for interstitial Te (2−), 2.41 eV for interstitial S (−, spin 1/2), 3.00 eV for Cd on S (−, spin 1/2), 3.19 eV for the Ge vacancy (−, spin 1/2) and 4.27 eV for interstitial Te (−, spin 1/2). Where a defect costs more at a greater charge, by these energies it never takes that charge with the Fermi level in the gap. For Cd on S (4−) there is only a rough estimate from PBEsol, by which it would pin the Fermi level later. Around the Cu vacancy (−), its 3 nearest S (at first 2.29 to 2.32 Å away) move about 0.05 Å outwards, and its nearest Te (at first 2.58 Å away) moves about 0.3 Å inwards.", "The S vacancy (2+), the S vacancy (+), the Te vacancy (2+), the Te vacancy (+), interstitial Ge (4+), interstitial Ge (3+), S on Cu (3+), S on Cu (+), S on Cu (2+), S on Cd (4+), S on Cd (2+), S on Cd (3+), S on Cd (+), S on Ge (2+), Te on Cd (4+), Te on Cd (3+), Te on Ge (2+), Cu on S (3+), Cu on S (2+), Cu on Te (3+), Cu on Te (2+), Cd on S (4+), Cd on S (3+), Cd on Te (4+), Cd on Te (3+), Ge on Cu (2+) and Ge on Cd (+) are left out, since each doesn't hold that charge here, and takes electrons from the valence band or from distant atoms. Whether a defect holds a charge was tested only in PBEsol or r²SCAN, so a state that is left out might be held with the Fermi level between r²SCAN's band edge and HSE06's. The p-type limit lies beyond r²SCAN's own band edge, so such a state could pin the Fermi level sooner. A hole or an electron in a wide orbital that is made of a band's own states is taken to move with that band's edge from r²SCAN to HSE06. The formation energies above include that change, which is 1.13 eV for Te on Cu (3+), 0.57 eV for Te on Ge (+, spin 1/2), 1.13 eV for Cd on S (2+), 0.57 eV for Cd on S (+, spin 1/2), 1.13 eV for Cd on Te (2+), 0.57 eV for Cd on Te (+, spin 1/2), 0.57 eV for the S vacancy (−, spin 1/2), 0.57 eV for the Ge vacancy (2−, spin 1), 1.13 eV for the Ge vacancy (−, spin 1/2), 0.57 eV for Cu on Te (2−, spin 1/2), 0.57 eV for Cd on S (−, spin 1/2) and 0.57 eV for Cd on Ge (−, spin 1/2)."]}, "run_times": {"this_property": ["Our DFT code, r²SCAN single point (8 atoms, 60 k-points): 6 s on 4 vCPUs (AMD EPYC).", "Our DFT code, HSE06 single point with band energies (8 atoms, 80 k-points, bands at 1 k-point): 44 s on 16 vCPUs (AMD EPYC).", "Our DFT code, r²SCAN single point with band energies (8 atoms, 5×5×5 k-mesh, bands at 4 k-points): 11 s on 4 vCPUs (AMD EPYC).", "Our DFT code, r²SCAN DFPT permittivity and Born charges with their ground state (8 atoms, 48 k-points): 69 s on 16 vCPUs (AMD EPYC).", "Our DFT code, r²SCAN DFPT Γ-point phonons with their ground state (8 atoms, 48 k-points): 9.9 min on 16 vCPUs (AMD EPYC).", "pydefect, finite-size charge corrections, 190 runs: 1 to 4 s each on 4 vCPUs, summing to 6.5 min.", "Its runs, timed or not, include those on the perfect crystal, and any on an element, but not those behind its hull of competing phases."]}}